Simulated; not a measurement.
{"formula": "CdS2O6F2", "space_group": "P-3", "property": "orbital make-up of the electronic states", "method": {"name": "r²SCAN+rVV10, with Löwdin's projections of the states", "program": "our DFT code", "known_error": "In our tests on 61 crystals, our DFT code and VASP agreed within 0.05 eV on a centre and 1 point on a share nine times in ten, but another choice of orbitals often changes a share by 10 to 60% of itself, and typically moves a centre by 0.1 eV, or by 0.3 for an early metal's d and 0.7 for a metal's p."}, "notes": ["Our DFT code projects the states on free atoms' orbitals, made orthogonal by Löwdin's method, and our own script averages over energy, so counts and shares are approximate.", "A shell's centre is the mean energy of the middle 80% of its filled states, over all its element's atoms, and its marks are the means around their 10% and 90% points. Its count includes its share of the bonds, so a formally empty shell has one too.", "What a shell has below the lowest energy that is counted, as in the 2s bands of N, O and F, is left out, so its count can be short.", "In our tests against measurement (in arXiv:1505.05245 and arXiv:2007.11150), r²SCAN put the d states of Zn and Cd 1.6 to 3.2 eV too high.", "Energies are from the valence-band top, and states are counted down to −12 eV, or −17 for Cd 4d. A shell may have gaps between its marks, so its centre is a mean and needn't be a level. Weight in a distant band can pull a mark far out, and the centre too.", "The shares of the highest filled and the lowest empty state are means over any states that are degenerate with them. Those within 0.3 eV can differ, since a flatter band nearby can outweigh that state.", "The remaining notes are on the crystal's structure and ground state.", "The gap in r²SCAN+rVV10 is typically 20 to 30% too narrow, by our tests."], "caution": "Some of these results are doubtful; see the notes after them.", "structure": {"cell": {"a": 5.129, "c": 6.888}, "sites": [["Cd", "1a", 0, 0, 0], ["S", "2d", "1/3", "2/3", 0.2423], ["O", "6g", 0.0651, 0.3865, 0.1927], ["F", "2d", "1/3", "2/3", 0.4685]], "relaxed_in": "r²SCAN+rVV10", "starting_structure": "a calculated one from the Alexandria database"}, "values": {"filled_shells": {"Cd 4d": {"electrons_per_atom": 10.0, "centre_eV": -5.61, "lower_mark_eV": -7.1, "upper_mark_eV": -3.6}, "S 3p": {"electrons_per_atom": 1.3, "centre_eV": -6.16, "lower_mark_eV": -8.3, "upper_mark_eV": -2.9}, "O 2p": {"electrons_per_atom": 4.9, "centre_eV": -2.83, "lower_mark_eV": -6.9, "upper_mark_eV": -0.6}, "F 2p": {"electrons_per_atom": 5.4, "centre_eV": -4.8, "lower_mark_eV": -8.7, "upper_mark_eV": -2.3}}, "shares_within_0.3_eV_of_the_valence_band_top_percent": {"O 2p": 94, "Cd 4d": 4, "the rest": 1}, "shares_within_0.3_eV_of_the_conduction_band_bottom_percent": {"O 2p": 6, "F 2p": 5, "S 3p": 2, "the rest": 87}, "shares_of_the_highest_filled_state_percent": {"O 2p": 93, "Cd 4d": 5, "the rest": 1}, "shares_of_the_lowest_empty_state_percent": {"O 2p": 6, "F 2p": 5, "S 3p": 2, "the rest": 88}}, "ground_state": {"method": "r²SCAN+rVV10", "program": "our DFT code", "energy_above_hull_meV_per_atom": 0, "magnetic_order": "none"}, "notes_on_the_results": {"notes": ["The rest of the states lies in shells that aren't named, such as most elements' outer s, or in no orbital, as between the atoms. At the conduction-band bottom it is so large that the named shells are a poor description. Most metals' empty p shells aren't projected on, so their neighbours' counts and shares take in part of that weight."]}, "run_times": {"this_property": ["Our DFT code, r²SCAN+rVV10 single point with density of states (11 atoms, 144 k-points, 1,352-point k-mesh for the density of states): 20 s on 16 vCPUs (Intel Xeon)."]}}